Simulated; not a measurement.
{"formula": "RbLiMnTe2", "space_group": "I-4m2", "property": "refractive index and optical absorption", "method": {"name": "r²SCAN+rVV10 by independent particles, moved to HSE06's gap, without excitons, local fields, phonons or spin–orbit coupling", "program": "dft", "known_error": "We have no test on magnets, and in our tests on 54 other crystals with direct gaps over 1.2 eV, it missed the refractive index measured below the gap by 3% on average."}, "notes": ["In a magnet one shift for all transitions is crude, and those within an ion's own shell, which colour many such crystals, are missing. If p, d or f levels of Te form a band edge, spin–orbit coupling mixes them, which can brighten a weak or forbidden transition, though not one that parity forbids, and can shrink the spread between polarisations.", "The onsets share the error of HSE06's gap. In our tests on eight chalcogenides of divalent manganese, HSE06 missed the measured gap by 0.3 eV on average, and was about 1 eV too narrow in the one oxide.", "The remaining notes are on the crystal's structure and ground state.", "Without a U, the gap in r²SCAN+rVV10 of a compound with moments on an open d shell can be several times too narrow.", "r²SCAN+rVV10 can choose the wrong magnetic order, or give one to a crystal that really has none."], "caution": "Some of these results are doubtful; see the notes after them.", "structure": {"cell": {"a": 4.481, "c": 14.982}, "sites": [["Rb", "2a", 0, 0, 0], ["Li", "2c", 0, 0.5, 0.25], ["Mn", "2d", 0, 0.5, 0.75], ["Te", "4e", 0, 0, 0.3563]], "relaxed_in": "r²SCAN+rVV10", "starting_structure": "a calculated one, made by putting other elements into a structure from the Materials Project or the Crystallography Open Database and relaxing it with the learned potential PET-OMat"}, "values": {"refractive_index_at_long_wavelengths": 2.28, "electronic_permittivity": 5.18, "refractive_index_at_589_nm": 2.43, "refractive_index_at_589_nm_by_polarisation": {"across c": 2.47, "along c": 2.36}, "birefringence_at_long_wavelengths": 0.067, "birefringence_at_589_nm": 0.104, "abbe_number": 9.8, "onset_of_direct_absorption_at_1_per_μm_eV": 3.14, "onset_above_band_gap_eV": 0.38, "onset_of_direct_absorption_at_10_per_μm_eV": 3.41, "direct_absorption_at_589_nm_per_μm": 0, "efficiency_of_an_ideal_solar_cell_0.5_μm_thick_by_direct_absorption_percent": 2.9}, "ground_state": {"method": "r²SCAN+rVV10", "program": "dft", "energy_above_hull_meV_per_atom": 0, "magnetic_order": "antiferromagnetic"}, "notes_on_the_results": {"notes": ["Every transition is moved up by 0.78 eV, which makes the least direct gap 3.07 eV, as in HSE06. The band gap in HSE06 is 2.76 eV, and without phonons nothing is absorbed between the two.", "The transition across r²SCAN+rVV10's least direct gap is weak: its Kane energy 2|p|²/m is 0.28 eV, as a mean over polarisations (0.42 across c and 0.00 along c). The first transition at that point whose mean Kane energy is 1 eV or more lies 1.39 eV higher.", "Some polarisation reaches 1 per μm at 3.08 eV, and at 3.34 eV all of them do, a spread of 0.26 eV. By axis, it is first reached at 3.10 eV across c and 3.34 eV along c.", "Up to 10 eV, the mean ε₂, smoothed by 0.1 eV, has peaks of 6.1 at 3.8 eV, 5.4 at 4.3 eV and 8.4 at 6.7 eV.", "Sunlight (AM1.5G) offers 3.4 mA/cm² above the band gap of 2.76 eV, of which a film 500 nm thick on a mirror, with no reflection at its front, absorbs 1.3 by direct transitions. With only the radiative loss of a perfect absorber with that gap, a film's efficiency would be 2.9%. With so indirect a gap a real film also absorbs with a phonon's help, as silicon does, and could be far more efficient.", "The order of its spins splits polarisations that the given structure makes alike, so the spread of the onsets is unsure, and the birefringence may owe something to that order."]}, "run_times": {"this_property": ["HSE06 single point with band energies (10 atoms, 36 k-points, bands at 9 k-points, spin-polarised): 53 s on 16 vCPUs (AMD EPYC).", "r²SCAN+rVV10 single point with independent-particle optics (10 atoms, 144 k-points, 36-point k-mesh for the optics, 122 bands, k·p interpolation between the k-points, spin-polarised): 48 s on 16 vCPUs (AMD EPYC).", "r²SCAN+rVV10 single point with independent-particle optics (10 atoms, 144 k-points, 1 k-point for the optics, 30 empty bands, spin-polarised): 37 s on 16 vCPUs (AMD EPYC).", "Together these used 37 vCPU-minutes."]}}